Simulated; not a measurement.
{"formula": "C10H24CdCl2N4S2", "space_group": "P-1", "property": "relaxed structure and formation energy", "method": {"name": "r²SCAN+rVV10", "program": "dft", "known_error": "On molecular and organic crystals with hydrogen in our tests, none with a Hubbard U, it put 14 formation energies 0.1 eV per atom below their measured enthalpies, and made volumes 5% too small, on average. Its competing phases and elements may have used one too. Put on one zero, their energies agreed within 0.13 meV per atom in nine of ten, but about one magnetic run in fifty ended in another state."}, "notes": ["The hull is built from a list of measured and predicted phases of these elements, in the same method. Most of those were relaxed by a learned potential and then loosely by DFT, which in a few left the potential's cell as it was.", "The formation energy leaves out zero-point energy, which matters with so much hydrogen, and in our tests those of compounds rich in N–H bonds lay 0.06 to 0.19 eV per atom below their measured enthalpies.", "An organic compound can lie far above the hull and still keep, since its bonds change only over high barriers.", "The groups are judged by their atoms' distances, and leave out bonds to metals.", "A label such as N1 counts that element's sites, in the structure's order.", "Our list of phases has no other structure of this formula, so none was compared.", "The gap in r²SCAN+rVV10 is typically 20 to 30% too narrow, by our tests."], "values": {"formation_energy_eV_per_atom": -0.281, "energy_above_hull_meV_per_atom": 109, "cohesive_energy_eV_per_atom": 4.06, "band_gap_eV": 4.23, "gap_is_direct": true, "least_direct_gap_eV": 4.23, "density_g_per_cm3": 1.69, "volume_Å3_per_atom": 10.25, "magnetic_order": "none", "covalent_groups_of_non_metals_per_formula_unit": {"C4H12N": 2, "CNS": 2}, "dimensions_of_bonding": 1, "is_polar": false, "nearest_neighbours_Å": {"N–H": 1.03, "H–C": 1.09, "N–C": 1.18, "C–S": 1.63, "H–Cl": 2.15, "N–Cd": 2.3}, "neighbours": {"N1": "3 H (2 at 1.03 and 1 at 1.04 Å) and 1 C at 1.51 Å", "N2": "1 C at 1.18 Å and 1 Cd at 2.30 Å (C–N–Cd 145°)", "H1, H2, H3, H4, H5, H7, H9, H10 and H12": "1 C at 1.09 Å", "H6 and H11": "1 N at 1.03 to 1.04 Å, facing 1 Cl at 2.15 to 2.23 Å (N–H···Cl 163 to 170°)", "H8": "1 N at 1.03 Å, facing 1 N at 2.41 Å (N–H···N 132°)", "Cd": "2 N at 2.30 Å (180° apart), 2 Cl at 2.65 Å and 2 S at 2.74 Å [CdN₂Cl₂S₂ octahedron]", "C1, C2 and C3": "3 H at 1.09 Å and 1 C at 1.52 Å", "C4": "1 N at 1.18 Å and 1 S at 1.63 Å (N–C–S 177°)", "C5": "1 N at 1.51 Å and 3 C at 1.52 Å", "S": "1 C at 1.63 Å and 1 Cd at 2.74 Å (C–S–Cd 101°)", "Cl": "1 H at 2.15 Å (bonded to another atom) and 1 Cd at 2.65 Å"}, "lowest_mixture_of_other_formulas": [{"formula": "NH4Cl", "space_group": "P-43m", "share_of_atoms": 0.279, "formation_energy_eV_per_atom": -0.706, "structure_is_from": "the Materials Project"}, {"formula": "(NH4)2S", "space_group": "Fm-3m", "share_of_atoms": 0.256, "formation_energy_eV_per_atom": -0.377, "structure_is_from": "OQMD"}, {"formula": "CH4", "space_group": "I-43m", "share_of_atoms": 0.233, "formation_energy_eV_per_atom": -0.258, "structure_is_from": "the Materials Project"}, {"formula": "C", "share_of_atoms": 0.186}, {"formula": "CdS", "space_group": "P6_3mc", "share_of_atoms": 0.046, "formation_energy_eV_per_atom": -0.786, "structure_is_from": "the Materials Project"}], "energy_above_that_mixture_meV_per_atom": 109}, "measured": ["Measured at an unlisted temperature: a = 5.934 Å, b = 8.736 Å, c = 10.178 Å, α = 107.00°, β = 105.40° and γ = 101.23° (Guo et al., Dalton transactions, 2015; COD 7033808). The relaxed volume is 5.2% smaller. In the measured cell, the relaxed fractional coordinates put every atom but H within 0.12 Å of its measured place, and every H within 0.37 Å. A measured place of H is often rough, above all where it was found with X-rays, which hardly see H and put it too near the atom that it is bonded to. One C atom's nearest N in the measured crystal lies at 1.15 Å, and in the relaxed one those two lie 1.18 Å apart. Either the calculation or the measurement may be at fault, since published coordinates are often much less sure than the cell.", "Measured: volume 10.81 Å³/atom (293 K, diffraction)."], "structure": {"cell": {"a": 5.901, "b": 8.599, "c": 9.826, "alpha": 107.09, "beta": 105.01, "gamma": 101.02}, "sites": [["N", "2i", 0.3918, 0.6754, 0.1653], ["N", "2i", 0.3901, 0.0439, 0.1572], ["H", "2i", 0.1482, 0.5533, 0.3294], ["H", "2i", 0.1703, 0.1199, 0.6348], ["H", "2i", 0.1872, 0.7744, 0.3773], ["H", "2i", 0.253, 0.4455, 0.7252], ["H", "2i", 0.2403, 0.1131, 0.4686], ["H", "2i", 0.2831, 0.5526, 0.1001], ["H", "2i", 0.292, 0.4288, 0.55], ["H", "2i", 0.2874, 0.7561, 0.1518], ["H", "2i", 0.3495, 0.698, 0.509], ["H", "2i", 0.4037, 0.0311, 0.5962], ["H", "2i", 0.4663, 0.2997, 0.8763], ["H", "2i", 0.4759, 0.4283, 0.2789], ["Cd", "1a", 0, 0, 0], ["C", "2i", 0.2812, 0.679, 0.3893], ["C", "2i", 0.3186, 0.1313, 0.5877], ["C", "2i", 0.3875, 0.4471, 0.6671], ["C", "2i", 0.3999, 0.8919, 0.8137], ["C", "2i", 0.5059, 0.3054, 0.6705], ["S", "2i", 0.1078, 0.8014, 0.7656], ["Cl", "2i", 0.1496, 0.28, 0.9471]], "relaxed_in": "r²SCAN+rVV10", "before_relaxation": {"source": "a measured one from the Crystallography Open Database", "space_group": "P-1", "cell": {"a": 5.934, "b": 8.736, "c": 10.178, "alpha": 107, "beta": 105.4, "gamma": 101.23}, "sites": [["N", "2i", 0.3972, 0.6703, 0.165], ["N", "2i", 0.3989, 0.0505, 0.1512], ["H", "2i", 0.1744, 0.5641, 0.3281], ["H", "2i", 0.1832, 0.1335, 0.6352], ["H", "2i", 0.2081, 0.7565, 0.3678], ["H", "2i", 0.2488, 0.4333, 0.7104], ["H", "2i", 0.25, 0.1206, 0.4941], ["H", "2i", 0.318, 0.564, 0.114], ["H", "2i", 0.3197, 0.4439, 0.5748], ["H", "2i", 0.327, 0.73, 0.158], ["H", "2i", 0.3493, 0.6914, 0.4831], ["H", "2i", 0.391, 0.055, 0.6091], ["H", "2i", 0.492, 0.316, 0.873], ["H", "2i", 0.4998, 0.4452, 0.2665], ["Cd", "1a", 0, 0, 0], ["C", "2i", 0.2886, 0.674, 0.3809], ["C", "2i", 0.3141, 0.1392, 0.5964], ["C", "2i", 0.3813, 0.4481, 0.6734], ["C", "2i", 0.3942, 0.8934, 0.8192], ["C", "2i", 0.4998, 0.31, 0.6761], ["S", "2i", 0.0971, 0.8106, 0.77], ["Cl", "2i", 0.1434, 0.2777, 0.9482]]}}, "notes_on_the_results": {"notes": ["DFT reaches this structure both by itself and after a learned potential has taken the relaxation's first steps. No distortion of lower symmetry was looked for, except any that an order of spins or orbitals brings, so the crystal may be unstable against one.", "Its volume ends 5% smaller than in the measured structure from which it began. The calculation leaves out thermal and zero-point expansion.", "The strongest bonds, judged by their lengths, form chains and separate C₄H₁₂N groups, and the shortest contact between those is H–Cl at 2.15 Å. Between atoms other than H it is N–Cl at 3.18 Å.", "The formation energy is relative to N₂ molecules, H₂ molecules, hcp Cd, graphite, orthorhombic S₈ and Cl₂ molecules.", "No moments survive from a start with parallel spins.", "The band gap is direct, at Γ. The valence bands are as high at the zone-boundary point k = (0, 0.5, 0), to within 0.01 eV. Here k is in the reciprocal axes of the conventional cell."]}, "run_times": {"relaxation_and_ground_state": ["The learned potential PET-MAD, first guess at the structure, which DFT may not use (43 atoms): 25 s on 4 vCPUs (AMD EPYC).", "r²SCAN+rVV10 single point, 2 runs (43 atoms, 24 k-points, spin-polarised): 11 to 14 s each on 16 vCPUs (AMD EPYC).", "r²SCAN+rVV10 relaxation, 4 runs (43 atoms): from 9 s (16 k-points, 3 steps) to 29 s (24 k-points, 10 steps) on 16 vCPUs (AMD EPYC), summing to 75 s.", "r²SCAN+rVV10 single point with band energies, 2 runs (43 atoms, 36 k-points): 12 s (bands at 116 k-points) and 12 s (bands at 30 k-points) on 16 vCPUs (AMD EPYC).", "Together these used 35 vCPU-minutes."]}}